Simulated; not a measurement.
{"formula": "CrXeF6", "space_group": "P2_1/c", "property": "magnetic ordering temperature, exchange couplings and magnons", "method": {"name": "r²SCAN+U+rVV10 (U = 1 eV on Cr) fit to collinear orders' energies, with a classical Monte Carlo", "program": "The DFT code and UppASD 6.0.2", "known_error": "On oxides and fluorides with a U it was mostly too low, and came within a quarter of the measured ordering temperature for 7 of 9 in our first test but only 1 of 11 in a second, where it gave 0.1 to 2 times the measured one, and it was far too high for a ferromagnetic iodide."}, "notes": ["The couplings are from the energies of collinear orders, with the relaxed crystal held. 18 runs were made, in cells of up to 64 atoms. The k-meshes have 12 to 24 points.", "The magnons are from linear spin-wave theory without anisotropy.", "The Curie–Weiss temperature is much rougher than an ordering temperature, and can have the wrong sign where couplings compete.", "A coupling's neighbours are the number of such pairs that an atom of its first site has, on average.", "With the same couplings, quantum spins S would have mean-field and Curie–Weiss temperatures (S + 1)/S times as large as these classical ones.", "With a U the couplings and magnons may still be too strong. Classical spins order too low, which can hide that in the temperature.", "The values leave out spin–orbit coupling.", "The remaining notes are on the crystal's structure and ground state.", "In our tests on five chlorides and bromides, the gap in r²SCAN with a U was up to 1.5 eV too narrow. We have tested no fluoride, whose gap may be several eV too narrow.", "r²SCAN+U+rVV10 can choose the wrong magnetic order, or give one to a crystal that really has none."], "caution": "Some of these results are doubtful; see the notes after them.", "values": {"neel_temperature_K": null, "mean_field_temperature_K": 9.0, "curie_weiss_temperature_K": -8.1, "model_keeps_the_order": true, "magnon_bandwidth_meV": 2.5, "fastest_magnon_speed_km_per_s": 1.3, "slowest_magnon_speed_km_per_s": 0.13, "mean_spins_with_what_they_induce_μB": {"Cr": 2.0}, "chief_couplings": [{"pair": "Cr–Cr", "distance_Å": 3.6, "neighbours": 2, "spins": "opposed", "J_meV": -1.1}, {"pair": "Cr–Cr", "distance_Å": 6.13, "neighbours": 1, "spins": "opposed", "J_meV": -0.03}, {"pair": "Cr–Cr", "distance_Å": 6.45, "neighbours": 1, "spins": "opposed", "J_meV": 0.02}, {"pair": "Cr–Cr", "distance_Å": 6.56, "neighbours": 2, "spins": "parallel", "J_meV": 0.02}, {"pair": "Cr–Cr", "distance_Å": 7.19, "neighbours": 2, "spins": "parallel", "J_meV": 0.04}]}, "structure": {"cell": {"a": 7.339, "b": 7.192, "c": 12.325, "beta": 126.73}, "sites": [["Cr", "4e", 0.0119, 0.0942, 0.259], ["Xe", "4e", 0.3801, 0.6544, 0.6126], ["F", "4e", 0.0316, 0.1524, 0.8104], ["F", "4e", 0.1037, 0.1553, 0.1602], ["F", "4e", 0.1593, 0.549, 0.1887], ["F", "4e", 0.2715, 0.0475, 0.4087], ["F", "4e", 0.2953, 0.6488, 0.4147], ["F", "4e", 0.4744, 0.6508, 0.7973]], "relaxed_in": "r²SCAN+U+rVV10 (U = 1 eV on Cr)", "starting_structure": "a measured one from the Crystallography Open Database"}, "ground_state": {"method": "r²SCAN+U+rVV10", "program": "dft", "energy_above_hull_meV_per_atom": 4, "magnetic_order": "antiferromagnetic"}, "notes_on_the_results": {"notes": ["They are fitted to E = −Σ J e·e over pairs of unit vectors, so a positive J favours parallel spins. There are 9 couplings, out to 7.3 Å, which take in those of longer bonds. Of the couplings, 4 are too small to tell from none, and taken as none. The fit misses the energies by 0.02 meV per spin, where those energies span 2.3 meV per spin. With only 7 of the couplings it misses by 0.04, so the others may be standing in for something else, and the results are rough.", "All of one atom's couplings add up to: Cr +2.34 meV. In such a sum each counts as positive where it favours this order. In the model, parallel spins lie 2.2 meV per spin above this order, with the structure held.", "In the model this order is stable against every small turn, so no spiral, canting or other order lies lower.", "In a classical Monte Carlo (UppASD) it orders at 1.7 K, against 9.0 K in mean field. Its couplings of over a twentieth of the strongest join the spins only into chains. The Monte Carlo's figure then rests on what little holds the order together, and on the shape of the sample that was simulated, so it isn't given as a value. Whether and where the real crystal orders would also depend on quantum fluctuations and on the anisotropy, which is left out.", "The remaining notes are on the crystal's structure and ground state.", "Its volume ends 5% smaller than in the measured structure from which it began. The calculation leaves out thermal and zero-point expansion."]}, "run_times": {"this_property": ["r²SCAN+U+rVV10 single point, 18 runs (spin-polarised): from 18 s (32 atoms, 24 k-points) to 38 s (64 atoms, 12 k-points) on 16 vCPUs (AMD EPYC), summing to 8.3 min.", "UppASD, classical Heisenberg Monte Carlo temperature scan with the model's ground state and spin waves (4 spins and 16 couplings per cell, supercells of some thousands of spins): 17 s on 16 vCPUs (AMD EPYC).", "Together these used 2.3 vCPU-hours."]}}